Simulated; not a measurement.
{"formula": "SrAg2HfF8", "space_group": "Pmmm", "property": "spin–orbit splittings at the band edges", "method": {"name": "r²SCAN with spin–orbit coupling", "program": "dft", "known_error": "In our tests on 11 semiconductors with no atom heavier than tellurium, r²SCAN's split-off energies were typically 5% under the measured ones (in Carrier and Wei, arXiv:cond-mat/0403409), while its gaps are usually too narrow, and its spin splittings have had only one test against measurement (Sakano et al., arXiv:1205.3005)."}, "notes": ["The bands, and so the gap, were made self-consistent with spin–orbit coupling, with no atom moved.", "The crystal has an inversion, which with time reversal keeps every level twofold, so no band's spins are split.", "Coordinates of k are in the reciprocal axes of the conventional cell.", "The remaining notes are on the crystal's structure and ground state.", "r²SCAN puts Cu's and Ag's filled d levels too high, so such a compound's gap is typically 1 to 2 eV too narrow, and can close."], "structure": {"cell": {"a": 3.805, "b": 5.875, "c": 7.804}, "sites": [["Ag", "2q", 0, 0, 0.2442], ["Sr", "1f", 0.5, 0.5, 0], ["Hf", "1h", 0.5, 0.5, 0.5], ["F", "2m", 0, 0.251, 0], ["F", "2n", 0, 0.3059, 0.5], ["F", "4v", 0.5, 0.2862, 0.2919]], "relaxed_in": "r²SCAN", "starting_structure": "a calculated one from the Alexandria database"}, "values": {"r²SCAN_gap_without_the_coupling_eV": 2.9, "r²SCAN_gap_with_the_coupling_eV": 2.82, "valence_top_at": "zone-boundary point k = (0.5, 0, 0.5)", "conduction_bottom_at": "Γ", "valence_spin_splitting_meV": 0, "valence_spin_splitting_coefficient_α_eV_Å": 0, "conduction_spin_splitting_meV": 0, "conduction_spin_splitting_coefficient_α_eV_Å": 0}, "ground_state": {"method": "r²SCAN", "program": "dft", "energy_above_hull_meV_per_atom": 74, "magnetic_order": "none"}, "notes_on_the_results": {"notes": ["Without the coupling, neither edge is a threefold level that lies clear of the other bands, so no split-off energy is given."]}, "run_times": {"this_property": ["r²SCAN+SOC single point with band energies (12 atoms, 48 k-points, with a search for the band edges over many further k-points): 10 s on 16 vCPUs (AMD EPYC)."]}}